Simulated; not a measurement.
{"formula": "LiY4BiS8", "space_group": "R3m", "property": "refractive index and optical absorption", "method": {"name": "r²SCAN+rVV10 by independent particles, moved to HSE06's gap, without excitons, local fields, phonons or spin–orbit coupling", "program": "dft", "known_error": "In our tests on 54 crystals with direct gaps over 1.2 eV, it missed the refractive index measured below the gap by 3% on average, while Abbe numbers were about a quarter too high, and absorption near the edge was often only half the measured."}, "notes": ["If p, d or f levels of Bi form a band edge, spin–orbit coupling mixes them, which can shrink the spread between polarisations.", "The onsets share the error of HSE06's gap. In our tests on 150 semiconductors to which it gave 1 to 4 eV, HSE06 missed the measured gap by 0.3 eV on average, and was up to about 1 eV too narrow in ionic ones.", "Coordinates of k are in the reciprocal axes of the conventional cell."], "caution": "Some of these results are doubtful; see the notes after them.", "structure": {"cell": {"a": 7.974, "c": 19.75}, "sites": [["Li", "3a", 0, 0, 0], ["Y", "3a", 0, 0, 0.2555], ["Y", "9b", 0.1713, 0.8287, 0.4623], ["Bi", "3a", 0, 0, 0.6382], ["S", "3a", 0, 0, 0.3885], ["S", "3a", 0, 0, 0.8722], ["S", "9b", 0.1607, 0.8393, 0.7166], ["S", "9b", 0.1749, 0.8251, 0.2073]], "relaxed_in": "r²SCAN+rVV10", "starting_structure": "a calculated one from the Alexandria database"}, "values": {"refractive_index_at_long_wavelengths": 2.39, "electronic_permittivity": 5.71, "refractive_index_at_589_nm": 2.54, "refractive_index_at_589_nm_by_polarisation": {"across c": 2.53, "along c": 2.56}, "birefringence_at_long_wavelengths": 0.02, "birefringence_at_589_nm": 0.028, "abbe_number": 12, "onset_of_direct_absorption_at_1_per_μm_eV": 3.08, "onset_above_band_gap_eV": 0.29, "onset_of_direct_absorption_at_10_per_μm_eV": 3.68, "direct_absorption_at_589_nm_per_μm": 0, "efficiency_of_an_ideal_solar_cell_0.5_μm_thick_by_direct_absorption_percent": 3.3}, "ground_state": {"method": "r²SCAN+rVV10", "program": "dft", "energy_above_hull_meV_per_atom": 69, "magnetic_order": "none"}, "notes_on_the_results": {"notes": ["Every transition is moved up by 0.45 eV, which makes the least direct gap 3.00 eV, as in HSE06. The band gap in HSE06 is 2.79 eV, and without phonons nothing is absorbed between the two.", "The transition across r²SCAN+rVV10's least direct gap, at the zone-boundary point k = (0, 0, 1.5), is allowed: its Kane energy 2|p|²/m is 1.51 eV, as a mean over polarisations (0.00 across c and 4.5 along c).", "Some polarisation reaches 1 per μm at 3.01 eV, and at 3.39 eV all of them do, a spread of 0.38 eV. By axis, it is first reached at 3.39 eV across c and 3.01 eV along c.", "Up to 10 eV, the mean ε₂, smoothed by 0.1 eV, has a peak of 12 at 5.0 eV.", "Sunlight (AM1.5G) offers 3.2 mA/cm² above the band gap of 2.79 eV, of which a film 500 nm thick on a mirror, with no reflection at its front, absorbs 1.5 by direct transitions. With only the radiative loss of a perfect absorber with that gap, a film's efficiency would be 3.3%.", "Spin–orbit coupling, which is left out, narrows the least direct gap by 0.33 eV, and may move the onsets by as much. The Abbe number would be lower, with the edge so near to blue light. A solar cell's efficiency could be far from this one.", "The remaining notes are on the crystal's structure and ground state.", "Spin–orbit coupling narrows the gap in r²SCAN+rVV10 little, if at all. In our tests on such compounds of Pb, Bi or Po, that gap was typically 20 to 30% narrower than HSE06's, which may itself be too wide."]}, "run_times": {"this_property": ["HSE06 single point with band energies (14 atoms, 3×3×3 k-mesh, bands at 3 k-points): 35 s on 16 vCPUs (Intel Xeon).", "r²SCAN+rVV10 single point with independent-particle optics (14 atoms, 4×4×4 k-mesh, 141 bands, k·p interpolation between the k-points): 2.3 min on 4 vCPUs (Intel Xeon).", "r²SCAN+rVV10 single point with independent-particle optics (14 atoms, 4×4×4 k-mesh, 1 k-point for the optics, 49 empty bands): 91 s on 4 vCPUs (Intel Xeon).", "Together these used 24 vCPU-minutes."]}}